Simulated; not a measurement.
{"formula": "K3Rh(C2O4)2Cl2·4H2O", "space_group": "C2/m", "property": "orbital make-up of the electronic states", "method": {"name": "r²SCAN, with Löwdin's projections of the states", "program": "our DFT code", "known_error": "In our tests on 61 crystals, our DFT code and VASP agreed within 0.05 eV on a centre and 1 point on a share nine times in ten, but another choice of orbitals often changes a share by 10 to 60% of itself, and typically moves a centre by 0.1 eV, or by 0.3 for an early metal's d and 0.7 for a metal's p."}, "notes": ["Our DFT code projects the states on free atoms' orbitals, made orthogonal by Löwdin's method, and our own script averages over energy, so counts and shares are approximate.", "A shell's centre is the mean energy of the middle 80% of its filled states, over all its element's atoms, and its marks are the means around their 10% and 90% points. Its count includes its share of the bonds, so a formally empty shell has one too.", "Energies are from the valence-band top, and states are counted down to −12 eV, or −17 for K 3p. A shell may have gaps between its marks, so its centre is a mean and needn't be a level. Weight in a distant band can pull a mark far out, and the centre too.", "The shares of the highest filled and the lowest empty state are means over any states that are degenerate with them. Those within 0.3 eV can differ, since a flatter band nearby can outweigh that state.", "The rest of the states lies in shells that aren't named, such as most elements' outer s, or in no orbital, as between the atoms. Most metals' empty p shells aren't projected on, so their neighbours' counts and shares take in part of that weight.", "The remaining notes are on the crystal's structure and ground state.", "In our tests on compounds of Rh, Ir, Pd, Pt or Au with oxygen or a halogen, the gap in r²SCAN was typically 30 to 50% narrower than HSE06's, which may itself be too wide."], "caution": "Some of these results are doubtful; see the notes after them.", "structure": {"cell": {"a": 11.627, "b": 11.736, "c": 6.251, "beta": 116.91}, "sites": [["K", "2a", 0, 0, 0], ["K", "4h", 0, 0.2673, 0.5], ["Rh", "2b", 0, 0.5, 0], ["H", "8j", 0.131, 0.2454, 0.0864], ["H", "8j", 0.2127, 0.1586, 0.0316], ["C", "8j", 0.2307, 0.434, 0.392], ["O", "8j", 0.1281, 0.1934, 0.9629], ["O", "8j", 0.1234, 0.387, 0.2414], ["O", "8j", 0.1735, 0.1182, 0.4692], ["Cl", "4i", 0.364, 0, 0.1868]], "relaxed_in": "r²SCAN", "starting_structure": "a calculated one from the Materials Project"}, "values": {"filled_shells": {"K 3p": {"electrons_per_atom": 6.0, "centre_eV": -11.66, "lower_mark_eV": -11.8, "upper_mark_eV": -11.5}, "Rh 4d": {"electrons_per_atom": 7.4, "centre_eV": -1.69, "lower_mark_eV": -5.7, "upper_mark_eV": -0.1}, "H 1s": {"electrons_per_atom": 0.4, "centre_eV": -7.31, "lower_mark_eV": -8.3, "upper_mark_eV": -4.4}, "C 2p": {"electrons_per_atom": 1.9, "centre_eV": -6.91, "lower_mark_eV": -11.2, "upper_mark_eV": -3.0}, "O 2p": {"electrons_per_atom": 4.8, "centre_eV": -4.06, "lower_mark_eV": -7.9, "upper_mark_eV": -1.3}, "Cl 3p": {"electrons_per_atom": 5.5, "centre_eV": -2.41, "lower_mark_eV": -4.1, "upper_mark_eV": -1.2}}, "shares_within_0.3_eV_of_the_valence_band_top_percent": {"Rh 4d": 59, "O 2p": 25, "Cl 3p": 11, "C 2p": 2, "the rest": 2}, "shares_within_0.3_eV_of_the_conduction_band_bottom_percent": {"Rh 4d": 51, "Cl 3p": 25, "O 2p": 14, "C 2p": 2, "the rest": 7}, "shares_of_the_highest_filled_state_percent": {"O 2p": 46, "Rh 4d": 44, "C 2p": 5, "Cl 3p": 1, "the rest": 3}, "shares_of_the_lowest_empty_state_percent": {"Rh 4d": 51, "Cl 3p": 24, "O 2p": 14, "C 2p": 3, "the rest": 7}}, "ground_state": {"method": "r²SCAN", "program": "our DFT code", "energy_above_hull_meV_per_atom": 53, "magnetic_order": "none"}, "notes_on_the_results": {"notes": ["What a shell has below the lowest energy that is counted, as in the 2s bands of N, O and F, is left out, so its count can be short. That limit may run through a band here, so the marks and centres of C 2p may depend on it.", "The highest energy at which K 3p holds most of the states is −11.44 eV, and the next band begins 0.10 eV above that."]}, "run_times": {"this_property": ["Our DFT code, r²SCAN single point with density of states (30 atoms, 80 k-points, 490-point k-mesh for the density of states): 70 s on 16 vCPUs (AMD EPYC)."]}}